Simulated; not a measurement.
{"formula": "CrTi6S12", "space_group": "C2/m", "property": "magnetic moments under pressure", "method": {"name": "r²SCAN, from cells of slightly less and more volume with the shape and atoms relaxed, at 0 K", "program": "dft", "known_error": "In our tests of r²SCAN on three strongly magnetic metals, the net moment's fall with pressure was within 12% of the measured one in two of them, but three times too small in YFe₂, and in 29 crystals whose d ln m/d ln V was 1 or more, another meta-GGA found no magnetic order in half, and typically differed by a factor of two in the rest."}, "notes": ["The remaining notes are on the crystal's structure and ground state.", "Without a U, r²SCAN can turn an insulating sulfide or selenide with moments into a metal, as r²SCAN did GaV₄S₈ in our tests, though most such metals had no gap in HSE06 either.", "r²SCAN can give a metal moments that are too large, or that the real one lacks, and can choose the wrong order."], "values": {"log_moment_slope_with_log_volume": 0.77, "hydrostatic_bulk_modulus_GPa": 48.2}, "structure": {"cell": {"a": 13.044, "b": 10.237, "c": 5.919, "beta": 116.67}, "sites": [["Cr", "2a", 0, 0, 0], ["Ti", "4i", 0.2627, 0, 0.2651], ["Ti", "8j", 0.249, 0.3329, 0.2534], ["S", "4i", 0.1278, 0, 0.4544], ["S", "4i", 0.3719, 0, 0.0315], ["S", "8j", 0.1256, 0.3308, 0.459], ["S", "8j", 0.1287, 0.1641, 0.9648]], "relaxed_in": "r²SCAN", "starting_structure": "a guess, made by putting other elements into another crystal's structure, and relaxing or resizing it with learned potentials"}, "ground_state": {"method": "r²SCAN", "program": "dft", "energy_above_hull_meV_per_atom": 1, "magnetic_order": "antiferromagnetic"}, "notes_on_the_results": {"notes": ["With 2% less and more volume (steps of 0.02 in ln V), and the shape and atoms relaxed, in the same magnetic order, the pressure changes by +1.04 and −0.89 GPa, which is a bulk modulus of 48.2 GPa. Each 1% of volume changes a by 0.50%, b by 0.19% and c by 0.20%, and the angles too.", "The integral of the spin density's size, which is 0.25 μB per atom, changes by −1.63% when squeezed and by +1.44% when stretched, so d ln m/d ln V is 0.77."]}, "run_times": {"this_property": ["r²SCAN relaxation in a fixed cell, 9 runs (38 atoms, 147 k-points, spin-polarised): from 71 s (3 steps) to 2.8 min (6 steps) on 16 vCPUs (AMD EPYC), summing to 17 min."]}}